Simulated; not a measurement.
{"formula": "Mn2Ni", "space_group": "I4_1/amd", "property": "magnetic moments under pressure", "method": {"name": "r²SCAN, from cells of slightly less and more volume with the shape and atoms relaxed, at 0 K", "program": "dft", "known_error": "In our tests of r²SCAN on three strongly magnetic metals, the net moment's fall with pressure was within 12% of the measured one in two of them, but three times too small in YFe₂, and in 29 crystals whose d ln m/d ln V was 1 or more, another meta-GGA found no magnetic order in half, and typically differed by a factor of two in the rest."}, "notes": ["r²SCAN can give V, Cr or Mn moments that are too large, or that the real metal lacks, and may then make it far too soft. In one test, on ten metals in which a third or more of the atoms were of those elements and had at least 1 μB, three bulk moduli were 24 to 43% below the measured ones, and the rest within 18%.", "The remaining notes are on the crystal's structure and ground state.", "r²SCAN can give a metal moments that are too large, or that the real one lacks, and can choose the wrong order.", "r²SCAN's large moments on Mn made several metals' volumes over 5% too large in our tests."], "caution": "The crystal's structure or ground state is in some doubt; see the notes after the results.", "structure": {"origin_choice": 2, "cell": {"a": 3.631, "c": 22.968}, "sites": [["Mn", "8e", 0, 0.25, 0.1243], ["Mn", "8e", 0, 0.25, 0.2882], ["Ni", "8e", 0, 0.25, 0.7921]], "relaxed_in": "r²SCAN", "starting_structure": "a calculated one from the Alexandria database"}, "values": {"log_moment_slope_with_log_volume": 0.72, "hydrostatic_bulk_modulus_GPa": 121}, "ground_state": {"method": "r²SCAN", "program": "dft", "energy_above_hull_meV_per_atom": 40, "magnetic_order": "antiferromagnetic"}, "notes_on_the_results": {"notes": ["With 2% less and more volume (steps of 0.02 in ln V), and the shape and atoms relaxed, in the same magnetic order, the pressure changes by +2.52 and −2.31 GPa, which is a bulk modulus of 121 GPa. Each 1% of volume changes a by 0.32% and c by 0.36%.", "The integral of the spin density's size, which is 2.62 μB per atom, changes by −1.46% when squeezed and by +1.40% when stretched, so d ln m/d ln V is 0.72.", "The remaining notes are on the crystal's structure and ground state.", "A non-collinear magnetic order, of which none was calculated, is likely to be lower.", "In its magnetic order, a distortion shifts atoms by up to 0.02 Å, which is averaged out in the structure that is given."]}, "run_times": {"this_property": ["r²SCAN relaxation in a fixed cell, 5 runs (12 atoms, 675 k-points, spin-polarised): from 30 s (2 steps) to 1.8 min (4 steps) on 16 vCPUs, summing to 6.4 min."]}}